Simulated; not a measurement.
{"material": "amorphous SiO₂/largely crystalline HfO₂ with an oxide layer of 75% W and 25% Ge", "family": "dipole layers between amorphous silica and largely crystalline hafnia", "design": {"dopant": "W", "codopant": "Ge", "share": 25}, "added_cations_1e14_per_cm2": {"Ge": 1.81, "W": 5.44}, "method": "Learned potentials made this structure. NEP89 quenched the two films, and PET-MAD relaxed them, and then, with every mass set to 25 u, melted the middle of the stack at 5000 K, held it at 3200 K for 4.5 ps, cooled it to 1400 K in 9 ps and then to 100 K, and relaxed it. r²SCAN at 500 eV (PAW, Γ point, dipole correction) then relaxed it for up to 12 steps, towards 0.12 eV/Å. Atoms tagged 0 stayed where the potentials put them, and those tagged 2 moved as one body. The undoped stacks' and crystalline oxides' values were calculated beforehand in the DFT code, with the same PAW files. A threshold shift is the vacuum step of a blank, which is the same stack with a layer of HfO₂, less this stack's.", "check_against_measurements": "This method missed its check: for six elements, differences between mean shifts were 0.32 V off, where 0.25 was allowed and predicting no change gives 0.44. That supports a large change's direction, and not its size. The other quantities are unchecked. No measured shift was compared for Ge. No measured shift was compared for W.", "limits": "There is no silicon channel, gate metal or fixed charge, and the layer was put at the interface by hand. The potentials have no explicit long-range electrostatics. PET-MAD's energies favour large dipoles more than r²SCAN's do, so it probably exaggerates differences between layers. The slab's free faces can set its gap. The melt's height is fixed by an assumed volume for each oxide, which the added thickness mostly repeats.", "note": "This is one small glass. Its step scatters from glass to glass by 0.6 to 1.2 V, depending on the layer, so only the mean of many is a prediction. A state's shares are as the DFT code divides it among the atoms, and another division would give other shares.", "zero_of_the_shifts": "The blank only adds HfO₂ to HfO₂, which should shift nothing, yet its vacuum step lies 0.26 ± 0.05 V from that of the stack with no layer, for an unknown cause. So the zero of these shifts is unsure by about that much, and those from the blank were mostly more negative than the measured ones.", "threshold_shift_of_all_cells_V": {"mean": -0.291, "standard_error": 0.09, "cells": 120, "mean_from_the_stack_with_no_layer": -0.028}, "r2SCAN": {"vacuum_step_hafnia_less_silica_eV": -0.793, "slab_gap_eV": 0.219, "highest_filled_state_shares": {"O": 0.36, "Si": 0.0, "Hf": 0.06, "Ge": 0.0, "W": 0.58}, "lowest_empty_state_shares": {"O": 0.38, "Si": 0.01, "Hf": 0.04, "Ge": 0.0, "W": 0.58}, "threshold_shift_V": 0.246, "largest_force_left_eV_per_angstrom": 0.372, "dopants": {"Ge": {"effective_coordination_number": 3.98, "oxygen_bond_angstrom": 1.748, "share_of_its_oxygens_on_Si": 1.0, "share_of_its_oxygens_on_Hf": 0.0}, "W": {"effective_coordination_number": 4.44, "oxygen_bond_angstrom": 1.838, "share_of_its_oxygens_on_Si": 0.19, "share_of_its_oxygens_on_Hf": 0.58}}, "Si_O_Si_bridges": 40, "oxygens_on_one_Si": 16, "O_O_bonds": 1}, "structure_from_the_learned_potentials": {"cell_angstrom": [10.5, 10.5, 30.0], "elements": "O O Si Si O O O O O Si O O O Si Si Si O O Si O Si O O Si O Si O Si O O O O O O O Si Si O Si O Si Si Si O O O Si Si O Si O O O O Si O O Si O O O O O O Si O O O O O Si O Hf O O O O Hf Hf Hf O O O O O Hf O Hf O Hf O O O O Hf Hf O O Hf O O O Hf Hf Hf O O O O Hf O O Hf O O Hf Hf O O O O O O O O Hf O Hf O O O O Hf O O O Hf Hf O Hf O O Hf O O O O Ge O O Ge O O W O O O O W O O O O O O O O O W W O W O W", "tags": "010111000101001111101011001110110110000000100001010000011011101101010011221212221111212121112222121211121222112221121122122111121112122122211212111111111111111111111111111111", "positions_angstrom": [[4.548, 9.423, 6.064], [9.808, 3.463, 9.163], [1.286, 8.733, 8.673], [0.578, 2.506, 9.528], [3.784, 1.6, 13.27], [3.619, 1.132, 10.619], [8.358, 1.677, 8.234], [8.595, 7.397, 7.528], [8.01, 4.345, 7.34], [4.474, 6.036, 10.018], [7.079, 8.586, 5.575], [0.316, 1.461, 10.74], [4.397, 6.359, 8.451], [4.321, 5.8, 6.955], [5.458, 8.292, 11.949], [3.471, 0.436, 12.095], [8.794, 8.556, 9.859], [4.274, 4.497, 13.88], [8.517, 4.313, 13.797], [0.946, 1.65, 8.216], [9.346, 7.321, 8.936], [2.76, 8.645, 7.986], [5.944, 1.401, 9.478], [1.889, 4.663, 11.036], [8.089, 6.135, 5.348], [7.242, 4.876, 5.995], [7.014, 8.84, 11.874], [4.453, 2.056, 9.564], [4.467, 9.605, 12.189], [6.336, 0.711, 5.092], [5.126, 7.41, 10.616], [3.044, 5.765, 10.736], [6.229, 2.314, 7.132], [5.217, 7.085, 13.087], [2.112, 3.755, 12.346], [0.662, 1.818, 6.606], [0.393, 9.435, 5.999], [3.767, 2.085, 8.066], [6.037, 2.273, 5.534], [2.039, 2.406, 6.03], [8.977, 3.139, 7.803], [6.831, 1.205, 8.132], [0.628, 10.444, 11.251], [0.237, 0.528, 5.7], [6.647, 10.227, 7.511], [4.456, 2.57, 5.393], [3.451, 2.866, 6.649], [8.618, 8.671, 11.476], [1.895, 8.942, 5.557], [0.345, 3.382, 15.31], [9.952, 2.892, 6.521], [6.951, 3.549, 5.023], [3.434, 4.455, 6.931], [9.718, 8.455, 5.405], [8.378, 7.651, 5.94], [4.47, 3.487, 10.452], [1.744, 3.586, 9.836], [3.227, 8.516, 6.412], [5.997, 1.619, 15.884], [8.365, 4.583, 12.219], [1.896, 0.025, 12.298], [3.613, 6.975, 6.084], [10.105, 4.161, 14.099], [5.381, 4.611, 10.134], [6.135, 9.835, 6.014], [8.837, 5.974, 9.704], [0.512, 7.299, 8.85], [9.092, 7.281, 12.195], [0.296, 9.447, 7.612], [5.799, 5.492, 6.389], [4.338, 6.123, 14.075], [1.249, 9.522, 10.067], [1.54, 0.135, 23.448], [5.375, 8.889, 22.968], [9.284, 7.231, 20.84], [0.172, 0.139, 24.92], [1.301, 6.989, 21.304], [9.377, 1.885, 24.548], [1.539, 7.135, 23.446], [9.377, 8.884, 24.55], [8.94, 1.95, 19.395], [1.575, 8.797, 16.442], [2.844, 3.571, 17.71], [3.516, 2.338, 20.163], [5.42, 7.138, 24.926], [7.82, 7.17, 19.442], [8.232, 0.135, 24.976], [5.313, 5.532, 20.904], [2.652, 1.885, 23.164], [10.384, 5.417, 20.907], [1.198, 3.664, 21.305], [2.172, 8.95, 19.942], [0.173, 7.138, 24.921], [8.232, 3.636, 24.975], [4.124, 8.884, 24.552], [6.789, 7.135, 23.453], [3.613, 5.002, 19.929], [0.125, 5.391, 22.963], [3.198, 7.756, 16.276], [7.9, 1.886, 23.164], [1.87, 2.978, 14.943], [6.714, 8.83, 19.57], [7.691, 3.564, 19.537], [1.54, 3.635, 23.447], [5.284, 8.862, 20.919], [8.231, 7.134, 24.977], [5.42, 0.137, 24.925], [7.901, 5.386, 23.163], [7.237, 8.437, 15.007], [5.303, 1.702, 20.885], [7.903, 8.885, 23.164], [5.421, 3.637, 24.927], [4.124, 5.385, 24.553], [1.18, 5.145, 19.281], [9.083, 3.826, 21.004], [4.125, 1.884, 24.553], [7.859, 0.128, 19.335], [6.609, 7.089, 21.325], [0.125, 8.89, 22.964], [5.374, 5.39, 22.969], [4.213, 10.479, 20.417], [0.172, 3.637, 24.919], [2.979, 3.636, 24.975], [0.644, 10.336, 18.406], [9.333, 10.401, 20.739], [10.334, 1.923, 20.862], [6.262, 3.615, 21.22], [6.789, 0.134, 23.453], [6.614, 0.17, 21.304], [1.155, 2.158, 19.279], [8.937, 8.904, 18.547], [2.98, 0.135, 24.975], [2.403, 0.392, 19.482], [0.125, 1.89, 22.962], [2.653, 8.886, 23.16], [1.272, 0.352, 21.25], [9.376, 5.385, 24.549], [6.788, 3.636, 23.453], [5.373, 1.891, 22.969], [2.599, 7.015, 19.427], [7.351, 6.954, 17.352], [2.979, 7.135, 24.974], [0.193, 8.821, 20.691], [2.652, 5.386, 23.162], [2.014, 6.262, 17.24], [0.552, 7.546, 18.804], [5.223, 6.403, 15.526], [3.074, 3.186, 13.624], [9.727, 9.834, 11.872], [9.77, 2.23, 15.788], [9.342, 5.761, 11.349], [6.456, 1.902, 19.289], [6.677, 5.409, 19.407], [0.216, 5.956, 17.591], [4.11, 7.247, 20.858], [5.982, 10.121, 17.718], [3.491, 0.785, 17.663], [0.533, 5.462, 11.355], [4.882, 0.323, 16.628], [8.074, 0.847, 17.277], [2.955, 6.77, 14.519], [9.678, 9.916, 15.953], [4.307, 9.449, 15.618], [9.282, 5.508, 18.83], [7.968, 5.628, 14.661], [9.908, 7.158, 16.549], [7.698, 3.057, 14.422], [3.92, 7.734, 18.123], [10.427, 9.123, 17.247], [7.898, 2.211, 16.182], [0.234, 4.405, 16.602], [2.407, 3.612, 19.347], [7.714, 3.536, 17.314], [7.028, 6.874, 15.633]]}, "structure_after_r2SCAN": {"cell_angstrom": [10.5, 10.5, 30.0], "elements": "O O Si Si O O O O O Si O O O Si Si Si O O Si O Si O O Si O Si O Si O O O O O O O Si Si O Si O Si Si Si O O O Si Si O Si O O O O Si O O Si O O O O O O Si O O O O O Si O Hf O O O O Hf Hf Hf O O O O O Hf O Hf O Hf O O O O Hf Hf O O Hf O O O Hf Hf Hf O O O O Hf O O Hf O O Hf Hf O O O O O O O O Hf O Hf O O O O Hf O O O Hf Hf O Hf O O Hf O O O O Ge O O Ge O O W O O O O W O O O O O O O O O W W O W O W", "tags": "010111000101001111101011001110110110000000100001010000011011101101010011221212221111212121112222121211121222112221121122122111121112122122211212111111111111111111111111111111", "positions_angstrom": [[4.548, 9.423, 6.064], [9.833, 3.455, 9.152], [1.286, 8.733, 8.673], [0.62, 2.524, 9.535], [4.092, 1.561, 13.127], [3.654, 1.103, 10.558], [8.358, 1.677, 8.234], [8.595, 7.397, 7.528], [8.01, 4.345, 7.34], [4.587, 6.045, 10.008], [7.079, 8.586, 5.575], [0.406, 1.477, 10.75], [4.397, 6.359, 8.451], [4.321, 5.8, 6.955], [5.645, 8.282, 11.91], [3.624, 0.401, 12.042], [8.868, 8.571, 9.853], [4.749, 4.445, 13.7], [9.074, 4.196, 13.872], [0.946, 1.65, 8.216], [9.356, 7.31, 8.945], [2.76, 8.645, 7.986], [5.97, 1.406, 9.476], [2.052, 4.655, 11.061], [8.089, 6.135, 5.348], [7.242, 4.876, 5.995], [7.162, 8.909, 11.84], [4.479, 2.052, 9.545], [4.591, 9.553, 12.091], [6.336, 0.711, 5.092], [5.32, 7.38, 10.574], [3.176, 5.781, 10.734], [6.229, 2.314, 7.132], [5.563, 7.085, 13.033], [2.423, 3.743, 12.323], [0.662, 1.818, 6.606], [0.393, 9.435, 5.999], [3.767, 2.085, 8.066], [6.037, 2.273, 5.534], [2.039, 2.406, 6.03], [8.977, 3.139, 7.803], [6.831, 1.205, 8.132], [0.75, 10.466, 11.265], [0.237, 0.528, 5.7], [6.647, 10.227, 7.511], [4.456, 2.57, 5.393], [3.451, 2.866, 6.649], [8.752, 8.697, 11.479], [1.895, 8.942, 5.557], [0.916, 3.312, 15.303], [9.952, 2.892, 6.521], [6.951, 3.549, 5.023], [3.434, 4.455, 6.931], [9.718, 8.455, 5.405], [8.378, 7.651, 5.94], [4.523, 3.505, 10.392], [1.788, 3.602, 9.846], [3.227, 8.516, 6.412], [6.731, 1.442, 15.919], [8.725, 4.534, 12.326], [2.039, 0.034, 12.28], [3.613, 6.975, 6.084], [10.673, 4.02, 14.046], [5.469, 4.588, 10.076], [6.135, 9.835, 6.014], [8.915, 5.964, 9.755], [0.512, 7.299, 8.85], [9.228, 7.301, 12.172], [0.296, 9.447, 7.612], [5.799, 5.492, 6.389], [4.859, 6.04, 14.074], [1.305, 9.532, 10.054], [2.363, 0.045, 23.5], [6.198, 8.799, 23.02], [10.096, 7.118, 20.919], [0.995, 0.049, 24.972], [2.134, 6.867, 21.369], [10.2, 1.795, 24.6], [2.362, 7.045, 23.498], [10.2, 8.793, 24.602], [9.768, 1.869, 19.445], [2.429, 8.874, 16.584], [3.802, 3.481, 17.697], [4.336, 2.208, 20.212], [6.243, 7.048, 24.979], [8.632, 7.059, 19.529], [9.055, 0.045, 25.028], [6.118, 5.419, 20.944], [3.475, 1.795, 23.216], [11.217, 5.33, 20.952], [2.031, 3.568, 21.368], [3.056, 8.814, 20.062], [0.996, 7.048, 24.973], [9.055, 3.546, 25.027], [4.948, 8.794, 24.604], [7.612, 7.045, 23.505], [4.427, 4.916, 19.994], [0.948, 5.301, 23.015], [3.887, 7.669, 16.361], [8.723, 1.795, 23.216], [2.451, 2.96, 14.928], [7.518, 8.732, 19.636], [8.549, 3.511, 19.596], [2.363, 3.545, 23.499], [6.087, 8.768, 20.96], [9.054, 7.044, 25.029], [6.244, 0.047, 24.977], [8.724, 5.296, 23.216], [7.883, 8.288, 14.953], [6.116, 1.624, 20.915], [8.726, 8.794, 23.216], [6.244, 3.547, 24.979], [4.947, 5.294, 24.605], [2.003, 5.035, 19.321], [9.924, 3.715, 21.091], [4.948, 1.794, 24.606], [8.701, 0.041, 19.472], [7.441, 6.985, 21.389], [0.948, 8.799, 23.016], [6.197, 5.3, 23.021], [5.066, 10.384, 20.448], [0.995, 3.546, 24.971], [3.802, 3.546, 25.027], [1.4, 10.07, 18.694], [10.149, 10.361, 20.869], [11.189, 1.839, 20.895], [7.115, 3.524, 21.296], [7.612, 0.044, 23.505], [7.44, 0.082, 21.372], [1.967, 2.019, 19.297], [9.764, 8.779, 18.762], [3.803, 0.045, 25.027], [3.217, 0.267, 19.538], [0.948, 1.8, 23.014], [3.476, 8.795, 23.212], [2.118, 0.261, 21.325], [10.199, 5.295, 24.601], [7.611, 3.546, 23.505], [6.196, 1.8, 23.021], [3.433, 6.882, 19.495], [8.023, 6.899, 17.376], [3.802, 7.045, 25.026], [0.996, 8.749, 20.599], [3.475, 5.295, 23.214], [2.816, 6.167, 17.281], [1.367, 7.376, 18.919], [5.904, 6.202, 15.414], [3.501, 3.184, 13.531], [9.856, 9.85, 11.877], [10.441, 2.087, 15.77], [9.523, 5.767, 11.383], [7.291, 1.814, 19.36], [7.441, 5.31, 19.451], [1.028, 5.773, 17.714], [4.958, 7.142, 20.913], [6.73, 9.932, 17.75], [4.248, 0.611, 17.695], [0.719, 5.487, 11.396], [5.639, 0.139, 16.667], [8.806, 0.728, 17.375], [3.519, 6.663, 14.623], [10.403, 9.805, 16.074], [5.097, 9.282, 15.616], [9.985, 5.344, 18.94], [8.68, 5.525, 14.78], [10.772, 7.138, 16.694], [8.29, 2.945, 14.492], [4.72, 7.636, 18.159], [11.189, 8.948, 17.305], [8.6, 2.058, 16.252], [0.815, 4.325, 16.576], [3.254, 3.485, 19.299], [8.442, 3.399, 17.368], [7.673, 6.766, 15.669]]}, "run_times": ["melt and quench of 2 cells with the learned potential PET-MAD, 64 runs (174 atoms): 2,269 to 6,109 s each on 4 vCPUs (AMD EPYC, Intel Xeon).", "r²SCAN relaxation, 127 runs (174 atoms): 127 to 1,361 s each on 16 vCPUs (AMD EPYC, Intel Xeon).", "HSE06 single point, 4 runs (174 atoms): 421 to 807 s each on 16 vCPUs (AMD EPYC, Intel Xeon)."]}